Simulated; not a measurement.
{"formula": "Y4Cu3In", "space_group": "R-3m", "property": "optical response and colour of a metal", "method": {"name": "r²SCAN", "program": "dft", "known_error": "In our tests on 21 metals, its reflectance near 633 nm missed the measured one by 4 percentage points in the median, but by 19 to 28 in copper, TiN and AuAl₂, and in an earlier test by 38 in VN."}, "notes": ["The spectrum is that of independent particles, without local fields or spin–orbit coupling. The free electrons' damping isn't calculated, but taken as 0.1 eV. The transitions between bands are smeared by 0.1 eV, and their lifetimes, which would smooth peaks and dips, are left out.", "A reflectance is a flat surface's at normal incidence, and the colour is that of its mirror reflection in daylight. They and ε are means over polarisations. The film is free-standing and has that mean ε, and the sunlight is AM1.5G. The sphere is far smaller than the wavelength, and a value for a range is a mean over photon energy. The dip is the lowest clear local minimum from 390 to 750 nm, and its place is only rough.", "r²SCAN puts the filled d bands of Cu too high, so any transitions from them begin too low, in a true metal by some tenths of an eV.", "The lowest plasmon is taken as the first energy at which ε₁ rises through zero with an ε₂ under 2, or under 5 if that zero is sharp. The strongest peak of energy loss can lie far higher. Over 8 eV ε₁ often grazes zero, so the plasmon can be many eV wide, and another zero could have counted. Its energy hasn't been tested against measurement."], "values": {"unscreened_plasma_energy_of_free_electrons_eV": 3.66, "least_unscreened_plasma_energy_over_polarisations_eV": 3.6, "polarisation_of_plasmon_and_onset": "none, as they are those of the mean ε", "lowest_plasmon_eV": 12.18, "interband_onset_eV": null, "reflectance_percent": {"450 nm": 40, "550 nm": 41, "633 nm": 45, "650 nm": 46}, "permittivity_at_633_nm": {"ε1": -0.46, "ε2": 11}, "dip_in_reflectance": {"wavelength_nm": 490, "reflectance_percent": 38}, "interband_ε2": {"0.5 eV": 72, "0.75 eV": 36, "1 eV": 20, "1.25 eV": 15, "1.5 eV": 12, "2 eV": 11, "3 eV": 11, "5 eV": 7.2}, "plasmonic_quality_−ε1/ε2_at_633_nm": 0.04, "colour_CIELAB": {"L*": 71, "a*": 4, "b*": 2, "C*": 4}, "sunlight_absorbed_by_an_opaque_piece_percent": 46, "daylight_through_a_10_nm_film_percent": 39, "width_of_hyperbolic_range_eV": 0.0, "absorption_of_a_small_sphere_in_water_um2_per_um3": {"400 to 700 nm": 19, "700 to 1350 nm": 9.1}, "mean_interband_ε2_from_800_to_2500_nm": 27}, "structure": {"cell": {"a": 5.017, "c": 24.553}, "sites": [["Y", "6c", 0, 0, 0.118], ["Y", "6c", 0, 0, 0.369], ["Cu", "3a", 0, 0, 0], ["Cu", "6c", 0, 0, 0.2457], ["In", "3b", 0, 0, 0.5]], "relaxed_in": "r²SCAN", "starting_structure": "a calculated one from the Alexandria database"}, "ground_state": {"method": "r²SCAN", "program": "dft", "energy_above_hull_meV_per_atom": 54, "magnetic_order": "none"}, "notes_on_the_results": {"notes": ["The free electrons' plasma energy is 3.66 eV (3.6 across c and 3.8 along c). The mean ε₁ first rises through zero at 2.04 eV, but with an ε₂ of 11 that is too damped to count as a plasmon. The lowest zero that is sharp, or has little loss, is the plasmon at 12.18 eV.", "The mean ε₂ of the transitions between bands is already over 1 at 0.3 eV, the lowest energy that is looked at, so no onset is given. A clear window, in which it stays under 1 just above the plasmon, is looked for only where the plasmon lies under 5 eV.", "At 633 nm, by axis, ε is −1.1 + 11i across c and 0.75 + 11i along c. Depending on the polarisation, it reflects 46% across c and 43% along c, a contrast of 3 points.", "The absorption of a small sphere of it in water has no strong, clear peak between 0.5 and 5 eV, but rises to 73 μm² per μm³ by 5 eV. The sphere's plasmon needs ε₁ near −3.5 and a small ε₂.", "From 1.67 eV to 2.18 eV, ε₁ is negative for one polarisation and positive for another, and that is the widest of several such stretches. But to count as hyperbolic it has to be larger in size than ε₂ in both, and no such range is 0.05 eV wide. Within that stretch it comes nearest at 1.98 eV, where ε is −0.97 + 11i across c and 0.94 + 11i along c."]}, "run_times": {"this_property": ["r²SCAN single point with independent-particle optics (8 atoms, 392 k-points, 129 bands, k·p interpolation between the k-points): 82 s on 4 vCPUs (AMD EPYC)."]}}